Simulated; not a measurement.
{"formula": "Ca3Mg3Ga8", "space_group": "Immm", "property": "Bader charges", "method": {"name": "r²SCAN, with Bader's analysis of the density", "program": "our DFT code", "known_error": "In our tests on over 100 crystals, our DFT code's and VASP's mean charges of an element differed by 0.01 e in the median, and by about 0.3 e at most, in perchlorates, where our DFT code's match a calculation with all the electrons."}, "notes": ["Sites are numbered by element in the order of the structure's list, and are given only where an element's atoms differ by 0.05 e or more.", "A Bader charge is not an oxidation state: in a salt it's usually smaller, and in an alloy it also counts how the atoms share the space.", "Our own script averages the atoms' charges, and gives any maximum of the density on a bond between two like atoms of a non-metal or metalloid to those atoms.", "Electrons between the atoms, as in an electride, count as an atom's unless the density has a maximum there."], "caution": "Some of these results are doubtful; see the notes after them.", "values": {"mean_charges_e": {"Ca": 1.35, "Mg": null, "Ga": -0.92}, "charges_of_unlike_sites_e": {"Ga1": -1.08, "Ga2": -0.77}, "mean_basin_volumes_Å3": {"Ca": 14.6, "Mg": 9.8, "Ga": 26.4}, "electrons_outside_the_atoms_per_formula_unit": null}, "structure": {"cell": {"a": 4.342, "b": 9.833, "c": 13.477}, "sites": [["Ca", "2a", 0, 0, 0], ["Ca", "4i", 0, 0, 0.2984], ["Mg", "2d", 0.5, 0, 0.5], ["Mg", "4h", 0, 0.2075, 0.5], ["Ga", "8l", 0, 0.2745, 0.1472], ["Ga", "8l", 0, 0.37, 0.3354]], "relaxed_in": "r²SCAN", "starting_structure": "a calculated one from the Alexandria database"}, "ground_state": {"method": "r²SCAN", "program": "our DFT code", "energy_above_hull_meV_per_atom": 17, "magnetic_order": "none"}, "notes_on_the_results": {"notes": ["The density has maxima away from the nuclei, whose 0.33 electrons per formula unit belong to no atom.", "Some are so faint that a small change of the density could remove them. Mg has +1.22 e with them and about +1.11 without, so its charge is not settled."]}, "run_times": {"this_property": ["Our DFT code, r²SCAN single point with Bader charges (14 atoms, 324 k-points): 16 s on 16 vCPUs (AMD EPYC)."]}}